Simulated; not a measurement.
{"formula": "Mg2Ga2Se4S", "space_group": "P-3m1", "property": "large polarons", "method": {"name": "r²SCAN+rVV10, by Fröhlich's model and Feynman's solution of it, from the band masses, the Born charges and the vibrations at Γ, with the response to a field in r²SCAN", "program": "dft", "known_error": "In our tests on six simple semiconductors and halides, the electrons' coupling lay within 20% of the value that follows from measurements in five (listed by Devreese, arXiv:cond-mat/0004497) and was half of it in CuCl (whose measured phonon we took from memory), and holes, edges of d or f bands and compounds of Pb, Bi or Po weren't tested."}, "notes": ["Spin–orbit coupling is left out. Where an edge is made of the levels of Se, other than s levels, it can change that carrier's mass severalfold, and the other values change with the mass.", "Masses are in electron masses, at the polar phonons' energy from each band edge, and α is the Fröhlich coupling. The model leaves out short-range forces, which can trap a carrier whatever its α.", "The remaining notes are on the crystal's structure and ground state.", "The gap in r²SCAN+rVV10 is typically 20 to 30% too narrow, by our tests."], "caution": "Some of these results are doubtful; see the notes after them.", "structure": {"cell": {"a": 3.838, "c": 15.874}, "sites": [["Mg", "2d", "1/3", "2/3", 0.0936], ["Ga", "2d", "1/3", "2/3", 0.6725], ["Se", "2d", "1/3", "2/3", 0.3966], ["Se", "2d", "1/3", "2/3", 0.8175], ["S", "1a", 0, 0, 0]], "relaxed_in": "r²SCAN+rVV10", "starting_structure": "a calculated one, made by putting other elements into a structure from the Materials Project or the Crystallography Open Database and relaxing it with the learned potential PET-OMat"}, "values": {"electron_frohlich_coupling": 0.586, "electron_polaron_binding_meV": 21, "electron_polaron_mass_m_e": 0.19, "hole_frohlich_coupling": 1.85, "hole_polaron_binding_meV": 68, "hole_polaron_mass_m_e": 2.8, "mean_longitudinal_polar_phonon_meV": 35}, "ground_state": {"method": "r²SCAN+rVV10", "program": "dft", "energy_above_hull_meV_per_atom": 21, "magnetic_order": "none"}, "notes_on_the_results": {"notes": ["ε∞ is 5.98 and ε₀ is 10.8, and 1/ε∞ − 1/ε₀, as a mean over directions, is 0.0731. The longitudinal polar modes that screen most lie between 26 and 43 meV.", "Electrons, at Γ: the conductivity mass is 0.17, and α uses ⟨√m⟩² = 0.17. Summed over the polar modes, α is 0.59, and with a mean phonon of 35 meV the length √(ħ/2mω) is 25.3 Å. The polaron is bound by 20.9 meV, and its mass is 0.19.", "Holes, at Γ: the conductivity mass is 1.7, and α uses ⟨√m⟩² = 1.8, over 2 bands. Summed over the polar modes, α is 1.85, and with a mean phonon of 36 meV the length √(ħ/2mω) is 7.6 Å. The polaron is bound by 68.1 meV, and its mass is 2.8. With the band's anisotropy, the coupling adds to the polaron's mass, to first order, as α = 2.55 would in a round band. The bands' mixing, which is left out, would make the polaron heavier. By direction and band, the masses run from about 0.22 to 31 or more, so one mass stands for them only roughly.", "Each band within 0.12 eV of an edge is calculated out to 0.4 Å⁻¹ from it, and interpolated smoothly between the calculated directions. The conductivity mass is from the carriers' mean squared speed in those bands, by Boltzmann's weights. Their kT is set to two fifths of the phonons' energy, so that a parabolic band's current would be carried at that energy.", "For the coupling and the range of masses, a band is taken as a parabola in each direction, which understates α and the polaron's mass where it flattens further out. Where it doesn't reach the phonons' energy, the parabola is fitted where it comes nearest to that, and is rough. In the coupling, a split-off band counts by its Boltzmann factor at 300 K, or is left out if it's over 0.04 eV away and flat in some direction. A polaron's mass is the conductivity mass times the factor that Feynman's whole solution gives for the ellipsoid that best fits its band.", "With so narrow a calculated gap, ε∞ and a light band's mass can be far off, and the polarons' values with them."]}, "run_times": {"this_property": ["r²SCAN+rVV10 finite-difference Γ-point phonons with their ground state (9 atoms, 144 k-points): 36 s on 16 vCPUs (AMD EPYC).", "r²SCAN DFPT permittivity and Born charges with their ground state (9 atoms, 144 k-points, 432-point k-mesh for the density and further k-points of its own for the field's response): 52 s on 16 vCPUs (AMD EPYC).", "r²SCAN+rVV10 single point with band energies (9 atoms, 72 k-points, bands at 56 k-points): 16 s on 4 vCPUs (AMD EPYC).", "r²SCAN+rVV10 single point with band energies (9 atoms, 72 k-points, bands at 169 k-points): 40 s on 4 vCPUs (Intel Xeon).", "Together these used 27 vCPU-minutes."]}}